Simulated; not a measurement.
{"formula": "K2OsBr6", "space_group": "I4/mmm", "property": "refractive index and optical absorption", "method": {"name": "r²SCAN+rVV10 by independent particles, moved to HSE06's gap, without excitons, local fields, phonons or spin–orbit coupling", "program": "dft", "known_error": "In our test on PbTe, whose gap spin–orbit coupling nearly closes, this method falsely made it a solar cell of 28% efficiency."}, "notes": ["Spin–orbit coupling, which is left out, may change the gap and this spectrum.", "The onsets share the error of HSE06's gap. In our one test on a magnet of a 4d or 5d metal HSE06's gap was about 2 eV wider than the measured one, and in 44 magnetic insulators of 3d metals it missed by 0.7 eV on average.", "The remaining notes are on the crystal's structure and ground state.", "The ground state's two gaps alone don't show whether spin–orbit coupling has inverted the bands.", "Without a U, the gap in r²SCAN+rVV10 of a compound with moments on an open d shell can be several times too narrow.", "With spin–orbit coupling a gap in r²SCAN+rVV10 is usually too narrow, unless the bands are inverted, so it needn't be nearer the real one than the gap without.", "The magnetic orders were compared without spin–orbit coupling, which is strong on Os, and can change which is lowest.", "r²SCAN+rVV10 can choose the wrong magnetic order, or give one to a crystal that really has none."], "caution": "Some of these results are doubtful; see the notes after them.", "values": {"refractive_index_at_long_wavelengths": 2.1, "electronic_permittivity": 4.42, "refractive_index_at_589_nm": 2.38, "refractive_index_at_589_nm_by_polarisation": {"across c": 2.27, "along c": 2.57}, "birefringence_at_long_wavelengths": 0.138, "birefringence_at_589_nm": 0.3, "abbe_number": null, "onset_of_direct_absorption_at_1_per_μm_eV": 2.53, "onset_above_band_gap_eV": 1.15, "onset_of_direct_absorption_at_10_per_μm_eV": 2.56, "direct_absorption_at_589_nm_per_μm": 0.46, "efficiency_of_an_ideal_solar_cell_0.5_μm_thick_by_direct_absorption_percent": 8.6}, "structure": {"cell": {"a": 7.466, "c": 9.604}, "sites": [["K", "4d", 0, 0.5, 0.25], ["Os", "2a", 0, 0, 0], ["Br", "4e", 0, 0, 0.2553], ["Br", "8h", 0.2373, 0.2373, 0]], "relaxed_in": "r²SCAN+rVV10", "starting_structure": "a measured one from the Crystallography Open Database"}, "ground_state": {"method": "r²SCAN+rVV10", "program": "dft", "energy_above_hull_meV_per_atom": 5, "magnetic_order": "antiferromagnetic", "kind_of_order_is_decided_in_this_method": false}, "notes_on_the_results": {"notes": ["Spin–orbit coupling takes much of r²SCAN+rVV10's gap, so this spectrum, which lacks it, may be far from the real one.", "Every transition is moved up by 1.09 eV, which makes the least direct gap 1.50 eV, as in HSE06. The band gap in HSE06 is 1.38 eV, and without phonons nothing is absorbed between the two.", "The transition across r²SCAN+rVV10's least direct gap is forbidden or nearly so: its Kane energy 2|p|²/m is under 0.01 eV. No transition at that point up to 3.0 eV higher has a mean Kane energy of 1 eV.", "Direct absorption that is under 1 per μm, but can still matter in a thick piece, begins at the least direct gap of 1.50 eV.", "Some polarisation reaches 1 per μm at 2.15 eV, but from 2.26 to 2.53 eV none does, and only at 2.53 eV do they all. By axis, it is first reached at 2.53 eV across c and 2.15 eV along c. In between, the strongest absorption falls back to 0.10 per μm, at 2.50 eV.", "Up to 8 eV, the mean ε₂, smoothed, has peaks of 5.3 at 2.6 eV, 3.8 at 3.1 eV, 3.6 at 5.1 eV and 2.8 at 7.4 eV.", "Light of 589 nm lies above the direct gap, so the index there is the real part of a complex one, which we haven't tested and which can change fast with the wavelength. The mean index rises by 1.2362 from 656 to 486 nm, for an Abbe number of 1.1, which doesn't count, since the crystal absorbs at or near those wavelengths.", "Sunlight (AM1.5G) offers 33.6 mA/cm² above the band gap of 1.38 eV, of which a film 500 nm thick on a mirror, with no reflection at its front, absorbs 8.9 by direct transitions. With only the radiative loss of a perfect absorber with that gap, a film's efficiency would be 8.6%. That is as uncertain as the absorption near the edge.", "The shift exceeds the gap that it corrects, so the strength of the absorption near the edge is uncertain. Where that absorption is strong, the index is uncertain too, even at long wavelengths. In a magnet one shift for all transitions is crude, and those within an ion's own shell, which colour many such crystals, are missing. If p, d or f levels of Os form a band edge, spin–orbit coupling mixes them, which can brighten a weak or forbidden transition, though not one that parity forbids, and can shrink the spread between polarisations.", "A weaker band lies below the main absorption, and the onset at 1 per μm may be either's.", "The remaining notes are on the crystal's structure and ground state.", "The crystal's relaxation began in space group Fm-3m with 9 atoms in the primitive cell, and didn't keep that symmetry.", "The crystal lies 5 meV per atom above another structure of this formula, one from our own calculations in space group P2_1/c.", "The magnetic order is undecided, since the states that were compared may fill their orbitals differently.", "Against the structure on which the magnetic orders were first compared, the lowest one's relaxation strains the crystal by up to 6.0% and shifts atoms by up to 0.12 Å.", "By the formula's charges, its Os has four 5d electrons, and in an octahedron spin–orbit coupling usually leaves such an ion with no moment (J = 0). So the real crystal may well have no moments on Os, and no order of them. In our tests K₂OsBr₆ and Ba₂YIrO₆ kept their moments even with the coupling, though both are really non-magnetic (Warzanowski et al., doi:10.1103/PhysRevB.108.125120, 2023; and Hammerath et al., arXiv:1707.06027, 2017)."]}, "run_times": {"this_property": ["HSE06 single point with band energies (18 atoms, 3×3×3 k-mesh, bands at 5 k-points, spin-polarised): 52 s on 16 vCPUs (AMD EPYC).", "r²SCAN+rVV10 single point with independent-particle optics, 2 runs (18 atoms, 72 k-points, spin-polarised): 28 s (1 k-point for the optics, 34 empty bands) and 4.9 min (104 empty bands) on 16 vCPUs (AMD EPYC).", "Together these used 1.7 vCPU-hours."]}}